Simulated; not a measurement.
{"formula": "C12H12CaN2O8", "space_group": "P2_1/c", "property": "point defect", "of": {"defect": "S on O's site", "site": ["O", "4e", 0.4643, 0.5794, 0.2809]}, "method": {"name": "r²SCAN+rVV10 supercell at one k-point, searched from several starting structures in PBEsol, corrected for its size, and set against HSE06's band edges", "program": "VASP 6.6.1, with our DFT code for the band edges and the permittivity, and pydefect 0.10.1 for the correction"}, "notes": ["Charges from +2 to −2 were calculated, in a supercell of 140 atoms whose images lie 11.2 Å apart. There, at one mean-value k-point, away from Γ, VASP relaxed 16 defect structures with PBEsol, and then, with r²SCAN+rVV10, the best at each charge that the defect held. A relaxation stops, often at its first step in the second functional, once it is predicted to gain under 4 meV more in the first or 8 meV in the second, and that gain is counted. One that runs out of steps may have up to 50 meV left. The size correction (after Kumagai and Oba) uses a static permittivity of 3.4 to 5.4 by axis. Of three sites it is on the one that is lowest at a charge of 0, by 1.40 and 1.42 eV in PBEsol. Its other charges were started only there, and on another site its levels may differ. Of the four sites that O has, only three were calculated.", "An electron that might trap itself beside it wasn't sought. Only the nearest neighbours are listed, so longer bonds may be left out.", "The remaining notes are on the crystal's structure and ground state.", "The gap in r²SCAN+rVV10 is typically 20 to 30% too narrow, by our tests."], "caution": "Some of these results are doubtful; see the notes after them.", "values": {"stable_charges": null, "transition_levels": null, "formation_energy_with_fermi_level_at_valence_band_top_eV": null, "formation_energy_with_fermi_level_in_mid_gap_eV": null}, "structure": {"cell": {"a": 7.77, "b": 9.825, "c": 8.766, "beta": 94.91}, "sites": [["Ca", "2a", 0, 0, 0], ["C", "4e", 0.0897, 0.2065, 0.3138], ["C", "4e", 0.1868, 0.5147, 0.9429], ["C", "4e", 0.1997, 0.1265, 0.4317], ["C", "4e", 0.2775, 0.5825, 0.0618], ["C", "4e", 0.3117, 0.194, 0.5384], ["C", "4e", 0.4025, 0.1232, 0.6541], ["O", "4e", 0.018, 0.1435, 0.2015], ["O", "4e", 0.0753, 0.1681, 0.8372], ["O", "4e", 0.2962, 0.5661, 0.5414], ["O", "4e", 0.4643, 0.5794, 0.2809], ["N", "4e", 0.3818, 0.5131, 0.1665], ["H", "4e", 0.1031, 0.5725, 0.8611], ["H", "4e", 0.2718, 0.6913, 0.0805], ["H", "4e", 0.3266, 0.1968, 0.0331], ["H", "4e", 0.3515, 0.5767, 0.4452], ["H", "4e", 0.38, 0.5162, 0.6113], ["H", "4e", 0.4903, 0.1707, 0.7405]], "relaxed_in": "r²SCAN+rVV10", "starting_structure": "a measured one from the Crystallography Open Database"}, "ground_state": {"method": "r²SCAN+rVV10", "program": "our DFT code", "energy_above_hull_meV_per_atom": 266, "magnetic_order": "none"}, "notes_on_the_results": {"notes": ["The band edges are HSE06's, by our DFT code, 3.9 eV apart. Aligned by the mean electrostatic potential, HSE06's valence-band top lies 0.49 eV below r²SCAN+rVV10's, and its conduction-band bottom 0.37 eV above r²SCAN+rVV10's, whose gap is 3.02 eV with the supercell's settings. Unless it is said below, a deep level stays put while those edges move, so its depth changes by that edge's shift.", "The defect's levels aren't settled, since at a charge of +2 and −2 a run didn't finish or didn't settle.", "The study goes on without counting those runs of the defect, so none of the numbers below is settled. That leaves no calculated state at a charge of +2 and −2, though one there may be stable. It may lie far lower, so any formation energy below may be far too high, and any charge beyond those that were calculated is a guess. As the Fermi level rises through the gap, the defect's charge goes from +1 to 0. (+1/0) lies 0.81 eV above the valence-band top and 3.08 eV below the conduction-band bottom: its hole traps itself on a single S (one with 1 N neighbour). That comes from the closed shell's own orbital, counted from the band edge, which avoids the self-interaction that spreads such a carrier. This level moves with that edge, so HSE06's shift is no part of its depth.", "At a charge of 0, it has 1 N at 1.70 Å, where O had 1 N at 1.32 Å, and lies 0.3 Å off the site. At a charge of +1 the defect has the trapped hole. 46% of its orbital is on one S, with 15% on one O, 5.1 Å away. The S's bond to N, of 1.70 Å, shortens by 0.01 Å.", "Formation energy, not settled: −0.66 eV with the Fermi level in mid-gap (−1.47 eV at the valence-band top and −0.66 eV at the conduction-band bottom), with chemical potentials, counted from the elements at 0 K, of −0.09 eV for S and −2.42 eV for O, in equilibrium with elemental C, solid CaCO₃ from the Materials Project, solid CaCO₃·6H₂O from the Materials Project, solid (NH₄)₂CO₃·H₂O from OQMD, solid (NH₄)₂S₅ from the Materials Project and solid (NH₄)₂S from OQMD. By these energies the crystal can't form from H₂, N₂ and O₂ at 1000 K and 1 bar (−0.71 eV for H, −1.03 eV for N and −1.10 eV for O), so, of the growths that its competing phases allow, the one that needs the least of those gases is taken, whether or not it is the best. Where the energy is below zero, the defect would form until it had moved the Fermi level. These energies put the crystal 266 meV per atom above its competing phases of other formulas, so it is taken as level with them, which narrows the chemical potentials' range or fixes them.", "At a charge of +1 the defect can capture an electron from the conduction-band bottom, which frees 3.08 eV. Its luminescence isn't settled, since its levels aren't, so these numbers are only for information. The atoms then move, by 3.2 amu^½ Å in mass-weighted distance, and give 0.48 eV to phonons, so the emission peaks at 2.59 eV. Of that relaxation, 0.21 eV is the correction for the cell's size, mostly for the ions' polarisation beyond it. The motion and its forces are only those within the cell. By the forces that set off that motion, the phonons' mean energy is 109 meV, and so the Huang–Rhys factor is 4.4. That makes the band 0.54 eV wide at half its height in the cold, and 0.55 eV at 300 K. The two states' parabolas cross 3.5 eV up, which is the classical barrier to capture without light. Any error in HSE06's gap passes into these energies.", "At a charge of +2 and −2 at least one starting structure didn't settle, or rearranged the whole cell, and is left out."], "on_the_method": {"known_error": "This sort of defect wasn't checked systematically, but donors' levels deeper than 0.1 eV were 0.4 eV from measured ones on average, and anion vacancies' 0.6 eV; formation energies were 0.5 eV off for Schottky and Frenkel pairs, nearly all in halides, and a like calculation of neutral oxygen vacancies was 0.8 eV off."}}, "run_times": {"this_property": ["Our DFT code, r²SCAN single point, 2 runs (70 atoms): 8 s (16 k-points) and 21 s (60 k-points) on 16 vCPUs (AMD EPYC).", "Our DFT code, r²SCAN single point with band energies, 4 runs (70 atoms): from 15 s (16 k-points, bands at 26 k-points) to 30 s (16 k-points, bands at 69 k-points) on 16 vCPUs, summing to 82 s.", "Our DFT code, HSE06 single point with band energies (70 atoms, 8 k-points, bands at 3 k-points): 2.9 min on 32 vCPUs (Intel Xeon).", "Our DFT code, r²SCAN DFPT Γ-point phonons, permittivity and Born charges with their ground state (70 atoms, 16 k-points, further k-points of its own for the field's response): 5.0 min on 16 vCPUs (Intel Xeon).", "pydefect, finite-size charge corrections, 27 runs: 2 to 14 s each on 4 vCPUs, summing to 3.2 min.", "Its runs, timed or not, include those on the perfect crystal, and any on an element, but not those behind its hull of competing phases."]}}